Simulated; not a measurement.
{"formula": "C12H10Eu2O16", "space_group": "P-1", "property": "surface energy and band edges", "of": {"face": "(0 1 0)", "termination": "O, with O at 0.39 Å and EuH at 0.53 Å beneath it as cut"}, "method": {"name": "r²SCAN+rVV10 on a slab, with HSE06 for the band edges that are marked so", "program": "dft", "known_error": "Magnets with a gap are untested, and on ten faces of other crystals ionisation energies were on average 0.8 eV too low in r²SCAN and 0.4 eV off in HSE06, and up to 1.7 and 1.1 too low."}, "notes": ["The slab was started in the crystal's magnetic order, and no other was tried at the face.", "Its f electrons can settle in other orbitals than the crystal's, which isn't checked directly. In our tests that moved a metal's surface energy by about 0.1 J/m², and made an oxide's far too high.", "The band edges are the crystal's own, and leave out the face's states in the gap.", "The moments are sizes, for each element's outermost atoms, however deep those lie. Each is within a sphere whose radius is about 0.4 of its atom's shortest bond, so a change in that bond at the face changes the value by that alone.", "The cut breaks 8.0 Eu–O (2.44 Å) bonds per nm², for the two new faces together.", "The slab's atoms weren't shaken in DFT, so any distortion that orders the orbitals at the face may have been missed. In our tests with a U on six faces whose ions have a choice of orbitals, shaking lowered two surface energies, by 12 and 23%.", "The slab is bare and stoichiometric. A learned potential (PET-OMat) chose its cut and starting positions, from which r²SCAN+rVV10 relaxed it, with its middle held. A reconstruction may have been missed.", "The remaining notes are on the crystal's structure and ground state.", "r²SCAN puts Eu's filled 4f levels too high, which narrows the gap of a compound of divalent Eu or closes it, and its volume can be 5% too small. It also binds trivalent Eu too weakly, by about 0.6 eV for each Eu atom beyond its usual error, in our test against measurement.", "Beside the open 4f shell of trivalent Ce, Eu or Yb, the gap in r²SCAN+rVV10 usually opens at the 4f levels, and was 4 to 8 times too narrow in our tests on five oxides.", "r²SCAN+rVV10 can choose the wrong magnetic order, or give one to a crystal that really has none."], "caution": "The crystal's structure or ground state is in some doubt; see the notes after the results.", "values": {"surface_energy_J_per_m2": 0.68, "ionisation_energy_eV": 6.88, "electron_affinity_eV": 6.59, "ionisation_energy_hse06_eV": 7.86, "electron_affinity_hse06_eV": 5.11, "gap_at_face_eV": 0.07, "filled_surface_states_above_valence_top_eV": 0.22, "tensile_surface_stress_averaged_over_directions_N_per_m": 0.4, "outer_atoms_move_out_from_slab_middle_A": {"O": -0.01}, "moment_within_spheres_of_topmost_atoms_μB": {"Eu": 6.07}, "their_moment_within_spheres_in_the_crystal_μB": {"Eu": 5.97}}, "structure": {"cell": {"a": 5.974, "b": 8.687, "c": 8.996, "alpha": 110.21, "beta": 111.67, "gamma": 90.86}, "sites": [["Eu", "2i", 0.2034, 0.1428, 0.3124], ["H", "2i", 0.0185, 0.163, 0.6027], ["H", "2i", 0.1602, 0.7692, 0.5316], ["H", "2i", 0.2936, 0.8627, 0.9712], ["H", "2i", 0.2504, 0.5075, 0.1679], ["H", "2i", 0.3084, 0.7673, 0.7895], ["C", "2i", 0.1897, 0.2041, 0.9337], ["C", "2i", 0.3572, 0.3547, 0.9693], ["C", "2i", 0.363, 0.5045, 0.0962], ["C", "2i", 0.3838, 0.5324, 0.5081], ["C", "2i", 0.4965, 0.3495, 0.8724], ["C", "2i", 0.4817, 0.8105, 0.2545], ["O", "2i", 0.0158, 0.8229, 0.5069], ["O", "2i", 0.0494, 0.1223, 0.778], ["O", "2i", 0.1903, 0.1675, 0.0566], ["O", "2i", 0.2029, 0.819, 0.8456], ["O", "2i", 0.187, 0.4362, 0.4211], ["O", "2i", 0.4199, 0.9261, 0.1995], ["O", "2i", 0.417, 0.6822, 0.6099], ["O", "2i", 0.4883, 0.1826, 0.5981]], "relaxed_in": "r²SCAN+rVV10", "starting_structure": "a measured one from the Crystallography Open Database", "slab": {"atoms": 120, "thickness_A": 24.1, "surface_cell": {"a": 5.97, "b": 9.0, "gamma": 68.3}}}, "ground_state": {"method": "r²SCAN+rVV10", "program": "dft", "energy_above_hull_meV_per_atom": 90, "magnetic_order": "ferromagnetic", "kind_of_order_is_decided_in_this_method": false}, "notes_on_the_results": {"notes": ["The remaining notes are on the crystal's structure and ground state.", "Its Eu has a moment of about 6 μB, which marks it as trivalent, or nearly so. The real trivalent ion has no moment in its ground state, since its orbital moment, which is left out here, cancels its spin. r²SCAN+rVV10 also puts its one empty majority-spin 4f level at or just above the Fermi level, which closes any real gap or makes it far too narrow.", "The magnetic order is undecided, since the lowest states are too close to rank with confidence.", "The gap depends on the order: in r²SCAN+rVV10 and on the same k-points, another state, with opposed spins and no net moment, has a gap that is 0.06 eV wider."]}, "run_times": {"this_property": ["The learned potential PET-OMat, first guess at the structure, which DFT may not use (40 atoms): 16 s on 4 vCPUs (AMD EPYC).", "The learned potential PET-OMat, screening and relaxations of candidate slabs, 5 runs: from 9 s (at most 96 atoms) to 22 min (at most 200 atoms, 10 faces) on 16 vCPUs (AMD EPYC), summing to 41 min.", "r²SCAN+rVV10 relaxation in a fixed cell, 6 runs (spin-polarised, cell with vacuum): from 1.8 min (80 atoms, 12 k-points, 7 steps) to 11 min (120 atoms, 35 k-points, 9 steps) on 16 vCPUs (AMD EPYC), summing to 46 min.", "r²SCAN+rVV10 single point, 10 runs (spin-polarised): from 34 s (40 atoms, 84 k-points) to 6.6 min (120 atoms, 70 k-points, cell with vacuum) on 16 vCPUs (AMD EPYC), summing to 29 min.", "r²SCAN+rVV10 single point with band energies, 4 runs (spin-polarised): from 17 s (40 atoms, 24 k-points, bands at 1 k-point) to 9.1 min (120 atoms, 70 k-points, bands at 29 k-points, cell with vacuum) on 16 vCPUs (AMD EPYC), summing to 18 min.", "HSE06 single point with band energies (40 atoms, 24 k-points, bands at 6 k-points, spin-polarised): 2.1 min on 16 vCPUs (AMD EPYC).", "HSE06 single point, 2 runs (spin-polarised, cell with vacuum): 7.6 min (120 atoms, 4 k-points) and 11 min (80 atoms, 12 k-points) on 16 vCPUs (AMD EPYC).", "Together these used 41 vCPU-hours.", "These runs were for 3 cuts of its faces together."]}}